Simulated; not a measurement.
{"formula": "Sc3Ni7Cu2", "space_group": "R-3m", "property": "orbital make-up of the electronic states", "method": {"name": "r²SCAN, with Löwdin's projections of the states", "program": "our DFT code", "known_error": "In our tests on 61 crystals, our DFT code and VASP agreed within 0.05 eV on a centre and 1 point on a share nine times in ten, but another choice of orbitals often changes a share by 10 to 60% of itself, and typically moves a centre by 0.1 eV, or by 0.3 for an early metal's d and 0.7 for a metal's p."}, "notes": ["Our DFT code projects the states on free atoms' orbitals, made orthogonal by Löwdin's method, and our own script averages over energy, so counts and shares are approximate.", "A shell's centre is the mean energy of the middle 80% of its filled states, over all its element's atoms, and its marks are the means around their 10% and 90% points. Its count includes its share of the bonds, so a formally empty shell has one too.", "Energies are from the Fermi level, and states are counted down to −12 eV, or −17 for Sc 3d. A shell may have gaps between its marks, so its centre is a mean and needn't be a level. Weight in a distant band can pull a mark far out, and the centre too.", "Densities of states are of both spins, and are converged to about 5%, except beside narrow peaks and in dips. Those at the Fermi level are averaged over about 0.1 eV, so beside a steep edge they take in its tail.", "The rest of the states lies in shells that aren't named, such as most elements' outer s, or in no orbital, as between the atoms. Most metals' empty p shells aren't projected on, so their neighbours' counts and shares take in part of that weight.", "The d shell of Sc is wide enough to take in part of the neighbours' states, so its weight in the filled states and at the Fermi level can be too high."], "structure": {"cell": {"a": 4.814, "c": 23.486}, "sites": [["Sc", "3a", 0, 0, 0], ["Sc", "6c", 0, 0, 0.1397], ["Ni", "3b", 0, 0, 0.5], ["Ni", "18h", 0.1649, 0.8351, 0.2486], ["Cu", "6c", 0, 0, 0.3339]], "relaxed_in": "r²SCAN", "starting_structure": "a calculated one from the Alexandria database"}, "values": {"filled_shells": {"Sc 3d": {"electrons_per_atom": 1.9, "centre_eV": -2.38, "lower_mark_eV": -4.6, "upper_mark_eV": -0.4}, "Ni 3d": {"electrons_per_atom": 8.9, "centre_eV": -1.95, "lower_mark_eV": -3.6, "upper_mark_eV": -0.6}, "Cu 3d": {"electrons_per_atom": 9.7, "centre_eV": -3.36, "lower_mark_eV": -4.4, "upper_mark_eV": -1.8}}, "states_at_the_fermi_level_per_eV_per_atom": 0.7, "mean_states_per_eV_per_atom_in_ranges_from_the_fermi_level": {"−1.5 to 0 eV": 1.57, "−0.3 to 0 eV": 1.18, "0 to 0.3 eV": 0.49, "0 to 1.5 eV": 0.72}, "shares_at_the_fermi_level_percent": {"Ni 3d": 59, "Sc 3d": 18, "Cu 3d": 3, "the rest": 21}, "states_at_the_fermi_level_per_eV_per_atom_of_its_element": {"Sc 3d": 0.5, "Ni 3d": 0.7, "Cu 3d": 0.11}}, "ground_state": {"method": "r²SCAN", "program": "our DFT code", "energy_above_hull_meV_per_atom": 9, "magnetic_order": "none"}, "notes_on_the_results": {"notes": ["Within 1.5 eV of the Fermi level the density of states, per eV and atom and averaged over about 0.1 eV, is highest (2.29) at −1.05 eV. Within 1.5 eV of the Fermi level it is lowest (0.47) at +0.15 eV."]}, "run_times": {"this_property": ["Our DFT code, r²SCAN single point with density of states (12 atoms, 9×9×9 k-mesh, 16×16×16 k-mesh for the density of states): 46 s on 16 vCPUs (AMD EPYC)."]}}